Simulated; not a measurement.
{"formula": "Sr6Rh2NI3", "space_group": "C2/m", "property": "relaxed structure and formation energy", "method": {"name": "r²SCAN+rVV10", "program": "dft"}, "notes": ["A learned potential took the relaxation's first steps, and DFT finished it. No distortion of lower symmetry was looked for, except any that an order of spins or orbitals brings, so the crystal may be unstable against one.", "The values with spin–orbit coupling rest on a further run, with no atom moved. All the others leave it out.", "The hull is built from a list of measured and predicted phases of these elements, in the same method. Most of those were relaxed by a learned potential and then loosely by DFT, which in a few left the potential's cell as it was.", "In our tests the cohesive energies of 22 transition metals missed by 0.4 eV per atom on average, and a compound carries its elements' errors in proportion.", "A label such as Sr1 counts that element's sites, in the structure's order.", "Our list of phases has no other structure of this formula, so none was compared."], "caution": "Some of these results are doubtful; see the notes after them.", "values": {"formation_energy_eV_per_atom": -0.994, "energy_above_hull_meV_per_atom": 47, "cohesive_energy_eV_per_atom": 3.7, "band_gap_eV": 0.73, "gap_is_direct": false, "least_direct_gap_eV": 0.81, "density_g_per_cm3": 5.12, "volume_Å3_per_atom": 30.47, "magnetic_order": "none", "formation_energy_with_spin_orbit_eV_per_atom": -0.984, "band_gap_with_spin_orbit_eV": 0.73, "least_direct_gap_with_spin_orbit_eV": 0.8, "dimensions_of_bonding": 3, "is_polar": false, "nearest_neighbours_Å": {"Sr–N": 2.67, "Sr–Rh": 2.93, "Sr–I": 3.41}, "shortest_distances_of_other_pairs_Å": {"Sr–Sr": 3.66}, "lowest_mixture_of_other_formulas": [{"formula": "Sr2NI", "space_group": "R-3m", "share_of_atoms": 0.333, "formation_energy_eV_per_atom": -1.35, "structure_is_from": "the Materials Project"}, {"formula": "Sr2Rh2I", "space_group": "P6_3/mmc", "share_of_atoms": 0.307, "formation_energy_eV_per_atom": -0.812, "structure_is_by_analogy": true}, {"formula": "Sr4RhI4", "space_group": "C2/m", "share_of_atoms": 0.237, "formation_energy_eV_per_atom": -1.377, "structure_is_from": "Alexandria"}, {"formula": "Sr6Rh", "space_group": "Pnma", "share_of_atoms": 0.123, "formation_energy_eV_per_atom": -0.127, "structure_is_from": "Alexandria"}], "energy_above_that_mixture_meV_per_atom": 47}, "structure": {"cell": {"a": 7.346, "b": 12.702, "c": 8.208, "beta": 107.31}, "sites": [["Sr", "4i", 0.2438, 0, 0.8135], ["Sr", "8j", 0.2146, 0.153, 0.1843], ["Rh", "4g", 0, 0.3339, 0], ["N", "2a", 0, 0, 0], ["I", "2d", 0, 0.5, 0.5], ["I", "4h", 0, 0.1705, 0.5]], "relaxed_in": "r²SCAN+rVV10", "before_relaxation": {"source": "a calculated one from the Alexandria database", "space_group": "C2/m", "cell": {"a": 7.442, "b": 12.87, "c": 8.351, "beta": 107.24}, "sites": [["Sr", "4i", 0.2432, 0, 0.8145], ["Sr", "8j", 0.2137, 0.1525, 0.1835], ["Rh", "4g", 0, 0.3339, 0], ["N", "2a", 0, 0, 0], ["I", "2d", 0, 0.5, 0.5], ["I", "4h", 0, 0.1695, 0.5]]}}, "notes_on_the_results": {"notes": ["Through its 1 N and 3 I, each Sr shares edges with 5 Sr, and corners with 10 Sr (Sr–N/I–Sr 78 to 180°). That count leaves out Rh.", "The formation energy is relative to fcc Sr (ferromagnetic in r²SCAN+rVV10, unlike the real metal; the moments lower that metal by about 8 meV per Sr atom), fcc Rh, N₂ molecules and solid I₂.", "No moments survive from a start with parallel spins.", "The band gap is indirect, from Γ to a point near k = (0.62, 0, −0.07). The least direct gap lies at the zone-boundary point k = (0, 0, 0.5). Here k is in the reciprocal axes of the conventional cell.", "In our tests on compounds of Rh, Ir, Pd, Pt or Au with oxygen or a halogen, so narrow a gap in r²SCAN+rVV10 was typically 45 to 65% narrower than HSE06's, which may itself be too wide."], "on_the_method": {"known_error": "On compounds with a large volume per atom in our tests, it missed measured formation enthalpies by 0.06 eV per atom and volumes by 1.7% on average. Its competing phases and elements may have used any of our builds. Put on one zero, their energies agreed within 0.13 meV per atom in nine of ten, but about one magnetic run in fifty ended in another state."}}, "run_times": {"relaxation_and_ground_state": ["The learned potential PET-MAD, first guess at the structure, which DFT may not use (12 atoms): 11 s on 4 vCPUs (AMD EPYC).", "r²SCAN+rVV10 single point, 2 runs (12 atoms): 15 s (32 k-points) and 24 s (3×3×3 k-mesh, spin-polarised) on 4 vCPUs (Intel Xeon).", "r²SCAN+rVV10 single point, 2 runs (12 atoms): 12 s (5×5×5 k-mesh) and 18 s (128 k-points) on 16 vCPUs (Intel Xeon).", "r²SCAN+rVV10 relaxation (12 atoms, 63 k-points, 5 steps): 15 s on 16 vCPUs (Intel Xeon).", "r²SCAN+rVV10 single point with band energies, 3 runs (12 atoms, 63 k-points): from 11 s (bands at 31 k-points) to 31 s (bands at 136 k-points) on 16 vCPUs (Intel Xeon), summing to 53 s.", "r²SCAN+rVV10+SOC single point with band energies (12 atoms, 32 k-points, bands at 12 k-points): 22 s on 16 vCPUs (Intel Xeon).", "Together these used 35 vCPU-minutes."]}}